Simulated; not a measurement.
{"formula": "RbCrP2S7", "space_group": "C2", "property": "altermagnetism and spin splitting", "method": {"name": "r²SCAN", "program": "dft", "known_error": "Its classing of a given order agreed with a second analysis for all 137 antiferromagnets in our tests, so it is as sure as the calculated order and structure."}, "notes": ["In the calculated order, spins are opposed in all of the Cr–Cr pairs at 6.48 Å and in none at 6.60 Å. The real crystal's pattern can be another.", "The remaining notes are on the crystal's structure and ground state.", "r²SCAN can choose the wrong magnetic order, or give one to a crystal that really has none."], "caution": "The crystal's structure or ground state is in some doubt; see the notes after the results.", "values": {"is_altermagnet": false, "largest_spin_moment_within_a_sphere_μB": 2.73}, "structure": {"cell": {"a": 8.606, "b": 9.685, "c": 6.596, "beta": 96.92}, "sites": [["Rb", "2a", 0, 0, 0], ["Cr", "2b", 0, 0.4004, 0.5], ["P", "4c", 0.2017, 0.7469, 0.5755], ["S", "2b", 0, 0.8754, 0.5], ["S", "4c", 0.1445, 0.5731, 0.717], ["S", "4c", 0.1631, 0.3714, 0.2289], ["S", "4c", 0.1797, 0.2306, 0.6698]], "relaxed_in": "r²SCAN", "starting_structure": "a calculated one from the Open Quantum Materials Database"}, "ground_state": {"method": "r²SCAN", "program": "dft", "energy_above_hull_meV_per_atom": 0, "magnetic_order": "antiferromagnetic"}, "notes_on_the_results": {"notes": ["It isn't an altermagnet, since a translation takes one spin's atoms to the other's, which makes the two spins' bands the same at every k-point. None of the orders that were searched is one.", "The remaining notes are on the crystal's structure and ground state.", "Without a U, the gap in r²SCAN of a compound with moments on an open d shell can be several times too narrow."]}}